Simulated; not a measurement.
{"formula": "Mg2AsN3", "space_group": "Cmc2_1", "property": "electronic permittivity and Born charges", "method": {"name": "HSE06 perturbation theory, with the ions held, on the structure from r²SCAN", "program": "dft", "known_error": "In our tests of HSE06 on 19 crystals without moments, the electronic permittivity was typically 2% from the measured one, and at worst 35% too low."}, "notes": ["The indices and the reflectance, at normal incidence, hold well below the gap and above the vibrations, and the polarisability is by Clausius and Mossotti's relation. A single permittivity is a mean over directions, and the single index and the reflectance follow from the mean electronic permittivity. The principal indices are listed lowest first, and the birefringence is their spread.", "Tensors have x along a and y in the plane of a and b, and a Born tensor is that of the atom at its site's listed position, with a row for each direction of the field. An element's sites are numbered in the structure's order.", "The structure's stability wasn't tested in HSE06.", "The remaining notes are on the crystal's structure and ground state.", "The gap in r²SCAN is typically 20 to 30% too narrow, by our tests."], "values": {"electronic_permittivity": 4.25, "refractive_index": 2.06, "principal_refractive_indices": [2.04, 2.041, 2.102], "birefringence": 0.062, "reflectance_below_the_gap": 0.12, "electronic_polarisability_Å3_per_formula_unit": 8.92, "electronic_permittivity_tensor": [[4.17, 0, 0], [0, 4.16, 0], [0, 0, 4.42]], "born_charges_e": [{"site": "Mg", "mean": 1.97, "tensor": [[1.97, 0.23, -0.08], [-0.19, 1.93, 0.06], [0.09, -0.09, 2.02]]}, {"site": "As", "mean": 3.34, "tensor": [[3.22, 0, 0], [0, 3.28, 0.53], [0, -0.47, 3.52]]}, {"site": "N1", "mean": -2.47, "tensor": [[-1.72, 0, 0], [0, -2.59, -0.58], [0, -0.61, -3.09]]}, {"site": "N2", "mean": -2.41, "tensor": [[-2.72, 0.24, 0.16], [0.47, -2.28, -0.18], [0.12, -0.01, -2.23]]}]}, "structure": {"cell": {"a": 9.93, "b": 5.746, "c": 5.035}, "sites": [["Mg", "8b", 0.1661, 0.163, 0], ["As", "4a", 0, 0.3333, 0.5007], ["N", "4a", 0, 0.3676, 0.8676], ["N", "8b", 0.1494, 0.1884, 0.414]], "relaxed_in": "r²SCAN", "starting_structure": "a calculated one, made by putting other elements into a structure from the Materials Project or the Crystallography Open Database and relaxing it with the learned potential PET-OMat"}, "ground_state": {"method": "r²SCAN", "program": "dft", "energy_above_hull_meV_per_atom": 0, "magnetic_order": "none"}, "run_times": {"this_property": ["HSE06 single point (12 atoms, 16 k-points): 13 s on 16 vCPUs (Intel Xeon).", "HSE06 DFPT permittivity and Born charges with their ground state, 2 runs (12 atoms): 4.2 min (16 k-points) and 7.3 min (64 k-points) on 16 vCPUs (AMD EPYC).", "Together these used 3.1 vCPU-hours."]}}